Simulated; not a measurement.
{"formula": "Ag3SeF", "space_group": "P2_1/c", "property": "Bader charges", "method": {"name": "r²SCAN, with Bader's analysis of the density", "program": "our DFT code", "known_error": "In our tests on over 100 crystals, our DFT code's and VASP's mean charges of an element differed by 0.01 e in the median, and by about 0.3 e at most, in perchlorates, where our DFT code's match a calculation with all the electrons."}, "notes": ["Sites are numbered by element in the order of the structure's list, and are given only where an element's atoms differ by 0.05 e or more.", "A Bader charge is not an oxidation state: in a salt it's usually smaller, and in an alloy it also counts how the atoms share the space.", "Our own script averages the atoms' charges, and gives any maximum of the density on a bond between two like atoms of a non-metal or metalloid to those atoms.", "The remaining notes are on the crystal's structure and ground state.", "r²SCAN puts Cu's and Ag's filled d levels too high, so such a compound's gap is typically 0.6 to 1.1 eV too narrow, and can close."], "structure": {"cell": {"a": 6.866, "b": 5.444, "c": 11.288, "beta": 114.41}, "sites": [["Ag", "4e", 0.0663, 0.0573, 0.2485], ["Ag", "4e", 0.1416, 0.2074, 0.9926], ["Ag", "4e", 0.3929, 0.0148, 0.8593], ["Se", "4e", 0.215, 0.7041, 0.96], ["F", "4e", 0.3778, 0.1918, 0.2144]], "relaxed_in": "r²SCAN", "starting_structure": "a calculated one from the Open Quantum Materials Database"}, "values": {"mean_charges_e": {"Ag": 0.41, "Se": -0.48, "F": -0.75}, "charges_of_unlike_sites_e": {"Ag1": 0.33, "Ag2": 0.4, "Ag3": 0.51}, "mean_basin_volumes_Å3": {"Ag": 18.6, "Se": 26.0, "F": 14.1}}, "ground_state": {"method": "r²SCAN", "program": "our DFT code", "energy_above_hull_meV_per_atom": 0, "magnetic_order": "none"}, "run_times": {"this_property": ["Our DFT code, r²SCAN single point with Bader charges (20 atoms, 120 k-points): 16 s on 16 vCPUs (AMD EPYC)."]}}